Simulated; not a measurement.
{"formula": "C4H5N3S", "space_group": "P-1", "property": "Bader charges", "method": {"name": "r²SCAN+rVV10, with Bader's analysis of the density", "program": "our DFT code", "known_error": "In our tests on over 100 crystals, our DFT code's and VASP's mean charges of an element differed by 0.01 e in the median, and by about 0.3 e at most, in perchlorates, where our DFT code's match a calculation with all the electrons."}, "notes": ["Sites are numbered by element in the order of the structure's list, and are given only where an element's atoms differ by 0.05 e or more.", "A Bader charge is not an oxidation state: in a salt it's usually smaller, and in an alloy it also counts how the atoms share the space.", "Our own script averages the atoms' charges, and gives any maximum of the density on a bond between two like atoms of a non-metal or metalloid to those atoms.", "The remaining notes are on the crystal's structure and ground state.", "In a crystal of molecules, the gap in r²SCAN+rVV10 was typically 35 to 45% narrower than by G₀W₀ in our tests."], "caution": "The crystal's structure or ground state is in some doubt; see the notes after the results.", "structure": {"cell": {"a": 6.462, "b": 6.442, "c": 6.654, "alpha": 80.82, "beta": 80.93, "gamma": 83.18}, "sites": [["C", "2i", 0.0588, 0.1603, 0.1916], ["C", "2i", 0.1883, 0.3194, 0.2481], ["C", "2i", 0.3588, 0.2948, 0.7286], ["C", "2i", 0.4312, 0.015, 0.2544], ["H", "2i", 0.055, 0.1788, 0.0266], ["H", "2i", 0.1002, 0.8329, 0.7267], ["H", "2i", 0.1354, 0.352, 0.4056], ["H", "2i", 0.1777, 0.4672, 0.1431], ["H", "2i", 0.4746, 0.6885, 0.7607], ["N", "2i", 0.3146, 0.4766, 0.7271], ["N", "2i", 0.3828, 0.0914, 0.7319], ["N", "2i", 0.4049, 0.2241, 0.2296], ["S", "2i", 0.1949, 0.9023, 0.2682]], "relaxed_in": "r²SCAN+rVV10", "starting_structure": "a measured one from the Crystallography Open Database"}, "values": {"mean_charges_e": {"C": 0.79, "H": 0.16, "N": -1.37, "S": 0.13}, "charges_of_unlike_sites_e": {"C1": -0.09, "C2": 0.38, "C3": 1.7, "C4": 1.15, "H1": 0.06, "H2": 0.12, "H3": 0.05, "H4": 0.07, "H5": 0.52, "N1": -1.37, "N2": -1.43, "N3": -1.3}, "mean_basin_volumes_Å3": {"C": 7.5, "H": 5.4, "N": 17.1, "S": 26.1}}, "ground_state": {"method": "r²SCAN+rVV10", "program": "our DFT code", "energy_above_hull_meV_per_atom": 209, "magnetic_order": "none"}, "notes_on_the_results": {"notes": ["The remaining notes are on the crystal's structure and ground state.", "Learned potentials relaxed some other structures of this formula and put them higher, and DFT didn't calculate them, so one may still be lower."]}, "run_times": {"this_property": ["Our DFT code, r²SCAN+rVV10 single point with Bader charges (26 atoms, 168 k-points): 20 s on 16 vCPUs (AMD EPYC)."]}}